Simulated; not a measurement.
{"property": "adsorption energy", "adsorbate": "B2H6", "adsorbate_name": "diborane", "adsorbate_formula": "H6B2", "surface": "bare Mo(110)", "series": ["Adsorption of B2H6 on the close-packed faces of bare metals, changing the metal", "Adsorption of B2H6 on the metals, nitrides and oxides that meet in selective deposition, changing the surface"], "definition": "The energy of the slab with one adsorbate, less those of the relaxed clean slab and the free adsorbate, so that a negative one means binding. It has no zero-point, thermal or spin–orbit term.", "method": "Plane-wave PAW DFT, with a dipole correction and Gaussian smearing of 0.2 eV, extrapolated to none. r²SCAN+rVV10 relaxed the slabs at a cutoff of 570 eV with a Γ-centred 3×3 mesh. rev-vdW-DF2, vdW-DF2 and RPBE each relaxed the lowest structure and its references again, with no search of its own (so a looser form may be lower in it) and with the slab scaled to its own lattice, at 510 eV (570 for vdW-DF2). The free adsorbate is in a box, at Γ with 0.01 eV of smearing. The DFT code's cutoffs are the middle of a smooth edge, and its single points have its search for lower electronic states. The slab's runs have no spin.", "slab": "The slab was cut from the bulk crystal, with 4 atomic layers. The lowest 2 are held at the bulk's places. Its cell has 64 Mo, and one adsorbate on one side, which is 0.89 per nm².", "search": "The learned potential PET-MAD with D3 and another learned potential proposed poses from 240 starts and 48 further moves. DFT took a few steps in 12 trials, and went on to relax 7. The search was for the whole molecule, and didn't look for its reactions, whose products may lie much lower. Starts were put in contact, so a barrier may lie between the gas and a structure here.", "known_errors": "Against 21 measured energies of atoms, CH₃, CO and NO on late transition metals, most at a higher coverage than ours, r²SCAN+rVV10 failed our check. It missed them by 0.55 eV on average (23% of their mean), always binding too strongly, and changes between like cases by 0.14 eV (38%). The other methods' errors in the energies were 20% in rev-vdW-DF2, 8% in vdW-DF2 and 8% in RPBE. For CO and NO alone r²SCAN+rVV10's error was 51%, and it put CO on another site on 4 of 5 metals where it is measured on top. None of those adsorbates had B. Against the RPA on its own structures, on Cu, Ru, Mo and TiN, r²SCAN+rVV10 bound molecules more strongly by 0.42 eV on average (44%, in 38 cases), and atoms and radicals by 0.45 eV (12%, in 17). rev-vdW-DF2 did so by 21% and 13%. In 70 random cases, two searches that were at least as thorough as this one differed by over 0.05 eV in five (by up to 1.2 eV, or about 50%), and in a sixth only one of them found a minimum with the molecule whole. So a lower structure is missed in a few per cent or more. In 25 cases, 1.3 to 2 times the area moved the energy by 0.02 eV on average (1%), and 0.19 at most. On ten metallic faces two more held layers moved CO's and O's energies by 0.06 eV on average (2%), and by 0.13 at most.", "outcome": "No start stayed whole when DFT relaxed it, even one that began with no bond to the surface, so there is no value for the whole adsorbate. The rest is for the lowest product of those starts or of the same at other sites, which needn't be the lowest that there is.", "energy_of_that_product_eV": {"r²SCAN+rVV10": -3.75, "rev-vdW-DF2": -3.43, "vdW-DF2": -2.0, "RPBE": -2.55}, "agreement": "The 4 functionals agree on the sign. They span 1.75 eV, or 47% of r²SCAN+rVV10's value.", "in_r²SCAN+rVV10": {"geometry": {"about": "A bond here is a distance within 0.4 Å of the sum of two covalent radii, or 0.3 Å with H.", "binding": "It is split into B2H5 (bonded to the surface's Mo) and H (bonded to the surface's Mo). Within the adsorbate 2 B–H bonds opened.", "bonds_to_the_surface": {"adsorbate B (which had bonds to 4 H) to surface Mo": {"ang": [2.29, 2.34, 2.35, 2.44, 2.46], "bond_index_ICOBI": [0.47, 0.37, 0.33, 0.28, 0.28]}, "adsorbate H (which had bonds to 1 B) to surface Mo": {"ang": [1.87, 1.96, 2.02], "bond_index_ICOBI": [0.19, 0.15, 0.14]}, "adsorbate H (which had bonds to 2 B) to surface Mo": {"ang": [1.92, 2.01, 2.03], "bond_index_ICOBI": [0.28, 0.22, 0.2]}}, "height_of_its_lowest_B_over_the_outermost_Mo_ang": 1.68, "its_most_changed_bonds_free_and_adsorbed_ang": {"B–H": [[1.188, 1.305], [1.188, 1.278], [1.188, 1.276], [1.313, 1.395]]}, "largest_move_in_the_slab_but_for_H_ang": {"Mo": 0.13}, "shortest_distance_to_its_periodic_images_ang": 7.11}, "rVV10's_term_within_the_whole_eV": -0.36, "bader_charges_e": {"net_on_the_adsorbate's_atoms": -1.46, "at_its_closest_bonds_before_and_after": {"adsorbate B (which had bonds to 4 H)": [1.89, 1.03], "adsorbate H (which had bonds to 1 B)": [-0.61, -0.55], "adsorbate H (which had bonds to 2 B)": [-0.67, -0.48], "surface Mo": [-0.07, 0.36]}}, "dipole_of_the_free_adsorbate_debye": 0.0, "work_function_clean_and_covered_eV": [4.74, 4.64], "d_band_centre_of_the_clean_site_from_the_fermi_level_eV": {"Mo": -0.22}, "other_relaxed_structures": [{"binding": "It is split into B2H5 (bonded to the surface's Mo) and H (bonded to the surface's Mo). Within the adsorbate 2 B–H bonds opened.", "energy_from_the_same_zero_eV": -3.58}], "structure": {"about": "In Å, from the slab's nearest atom, with z along the outward normal.", "cell_ang": [[10.891, 0.0, 0.0], [-3.63, 10.268, 0.0], [0.0, 0.0, 28.0]], "adsorbate": ["B 0.55 1.51 1.71", "H -0.37 2.33 2.05", "H 2.17 4.24 1.08", "H 0.07 0.30 1.85", "B 2.34 1.51 2.03", "H 2.71 0.29 2.08", "H 1.21 1.43 2.84", "H 2.98 2.16 2.81"], "nearest_atoms_of_the_slab": ["Mo 0.00 0.00 0.00", "Mo 0.88 5.17 0.02", "Mo 2.79 0.00 0.14", "Mo 3.63 5.12 0.02", "Mo -0.93 2.63 0.13", "Mo 1.82 2.53 0.04", "Mo 4.58 2.55 0.04", "Mo 2.75 3.89 -2.15", "Mo -2.73 0.01 0.02", "Mo 5.46 0.00 0.03", "Mo 0.92 -2.56 0.02", "Mo 3.62 -2.55 0.03", "Mo 2.71 7.71 0.01", "Mo -1.81 5.14 0.03", "Mo -3.62 2.56 0.04", "Mo 0.91 1.29 -2.12", "Mo 0.00 3.86 -2.10", "Mo 1.81 6.43 -2.11"]}}, "as_the_other_functionals_relaxed_it": {"rev-vdW-DF2": {"lattice_longer_by_percent": 0.1, "bond_from_its_B_to_Mo_ang": 2.3}, "vdW-DF2": {"lattice_longer_by_percent": 2.7, "bond_from_its_B_to_Mo_ang": 2.36}, "RPBE": {"lattice_longer_by_percent": 1.0, "bond_from_its_B_to_Mo_ang": 2.31}}, "orbital_levels_from_the_vacuum_eV": {"about": "An empty level within 1.2 eV of the vacuum is left out.", "r²SCAN+rVV10": {"free_adsorbate": {"highest_filled": -8.14, "lowest_empty": -1.6}}}, "runs_below": "They are those on the slab with its adsorbate, and any that ran out of memory. The references' had like inputs, and are left out with their warnings. The first steps were stopped after six on purpose, which the DFT code can call a failure.", "run_times": ["relaxations with a learned potential, and not DFT (72 atoms): 26 s on one shared H100.", "search for poses with the learned potential PET-MAD-S 1.6.0 and D3 (72 atoms): 527 s on 16 vCPUs (AMD EPYC).", "r²SCAN+rVV10 first steps from several poses in the DFT code, 4 runs (72 atoms): 540 to 2,240 s each on 8 vCPUs (AMD EPYC).", "r²SCAN+rVV10 relaxation, 7 runs (72 atoms): 713 to 1,951 s each on 8 vCPUs (AMD EPYC).", "run in the DFT code that needed more memory, 2 runs: 310 to 515 s each on 8 vCPUs (AMD EPYC).", "r²SCAN+rVV10 single point (72 atoms): 409 s on 16 vCPUs (AMD EPYC).", "r²SCAN+rVV10 single point (72 atoms): 510 s on 8 vCPUs (AMD EPYC).", "rev-vdW-DF2 relaxation (72 atoms): 311 s on 8 vCPUs (AMD EPYC).", "rev-vdW-DF2 single point (72 atoms): 151 s on 8 vCPUs (AMD EPYC).", "vdW-DF2 relaxation (72 atoms): 249 s on 8 vCPUs (AMD EPYC).", "vdW-DF2 single point (72 atoms): 61 s on 16 vCPUs (AMD EPYC).", "RPBE relaxation (72 atoms): 220 s on 8 vCPUs (AMD EPYC).", "RPBE single point (72 atoms): 152 s on 8 vCPUs (AMD EPYC)."]}